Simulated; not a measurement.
{"series": "on α-cristobalite SiO₂(101) with 4.9 single silanols per nm²: first AlMe₂(OiPr) monomer binds at O–H and loses Me as CH₄; and in this step HY replaces the grafted group's OiPr with Y, releasing iPrOH", "what_changes": "the molecule HY", "about": "These values are gathered from the members' own records, and the series may have further members that aren't given here. A pair of members is compared in the methods that have both. The methods disagree on it if two put it in opposite orders, each by more than any stated margin, and it's otherwise too close to tell if one is within that margin. Signs are counted likewise. A percentage is null where the mean size is within the margin. Agreement between methods doesn't show that they're right.", "quantities": [{"quantity": "the barrier from the lowest earlier minimum on the surface to the saddle, in eV", "methods_and_checks": ["Plane-wave PAW DFT on slabs in VASP 6.6.1, with no zero-point terms. A learned potential proposed the structures, r²SCAN+rVV10 converged them, and any other method is a single point on those. This sort of step missed our check against measurements. Against 4 measured apparent activation energies, of silanes with silica's OH and of water with Al–CH₃, with zero-point terms added, r²SCAN+rVV10 was off by 0.27 eV on average (31% of their mean size), and too low in 2. On the same structures the error was 0.26 eV (30%) in HSE06-D3(BJ), 0.28 eV (33%) in rev-vdW-DF2, 0.48 eV (56%) in RPBE. Of 5 differences over 0.3 eV between those cases, r²SCAN+rVV10 had the right sign in 3, and was off by 0.45 eV (55%) on average. One reference was measured in supercritical CO₂, and one is our slope through two measured rates. No barrier of a metal precursor, or on a nitride, was checked. As a rough test of energies, one molecule's ligand exchanges in r²SCAN+rVV10 released this share of a whole cycle's measured heat, which includes the film's condensation: 72% for Al₂O₃. These checks, and any counts of repeated searches, are from calculations in our DFT code, another code. On our DFT code's structures for 81 cases, VASP's barriers and energies differed from that code's by a mean 0.016 eV in r²SCAN+rVV10 (1.4% of their mean size), by 0.009 eV or less in HSE06-D3(BJ) and RPBE (under 1%), and by 0.031 eV in rev-vdW-DF2 (3%). In the 38 quickest of 64 cases that were repeated whole, r²SCAN+rVV10's values differed by a median 0.013 eV (1%). But three of those searches ended with another path or site, and had values up to fourfold, or 1.5 eV, apart. RPBE has no dispersion term, so can put a state that dispersion binds, as it does a large adsorbed molecule, far too high. The methods' agreement is therefore also counted without it. A value “on a cluster” is a hybrid's on the slab, corrected to the named method on a cluster that is cut from it, and so isn't independent of that hybrid's."], "members": [{"member": "H₂O", "r²SCAN+rVV10": 0.29, "CCSD(T) on a cluster": 0.46, "HSE06-D3(BJ)": 0.32, "rev-vdW-DF2": 0.26, "RPBE": 0.33, "ωB97M-V on a cluster": 0.46}, {"member": "NH₃", "note": "Its own record lists a doubt.", "r²SCAN+rVV10": 0.85, "HSE06-D3(BJ)": 0.86, "rev-vdW-DF2": 0.82, "RPBE": 0.98, "ωB97M-V on a cluster": 0.94}], "agreement": {"margin": 0.03, "all methods but CCSD(T) on a cluster and RPBE and ωB97M-V on a cluster": {"on_each_member's_sign": {"agree": 2, "disagree": 0}, "on_each_pair's_order": {"agree": 1, "disagree": 0}}, "all methods": {"on_each_member's_sign": {"agree": 2, "disagree": 0}, "on_each_pair's_order": {"agree": 1, "disagree": 0}}, "HSE06-D3(BJ) against r²SCAN+rVV10": {"on_each_member's_sign": {"agree": 2, "disagree": 0}, "on_each_pair's_order": {"agree": 1, "disagree": 0}, "mean_difference": 0.02, "mean_absolute_difference_as_percent_of_the_mean_size": 3.5, "mean_absolute_difference_in_changes_between_members_as_percent_of_their_mean_size": 3.6}, "rev-vdW-DF2 against r²SCAN+rVV10": {"on_each_member's_sign": {"agree": 2, "disagree": 0}, "on_each_pair's_order": {"agree": 1, "disagree": 0}, "mean_difference": -0.03, "mean_absolute_difference_as_percent_of_the_mean_size": 5.3, "mean_absolute_difference_in_changes_between_members_as_percent_of_their_mean_size": 0.0}, "RPBE against r²SCAN+rVV10": {"on_each_member's_sign": {"agree": 2, "disagree": 0}, "on_each_pair's_order": {"agree": 1, "disagree": 0}, "mean_difference": 0.085, "mean_absolute_difference_as_percent_of_the_mean_size": 14.9, "mean_absolute_difference_in_changes_between_members_as_percent_of_their_mean_size": 16.1}, "ωB97M-V on a cluster against r²SCAN+rVV10": {"on_each_member's_sign": {"agree": 2, "disagree": 0}, "on_each_pair's_order": {"agree": 1, "disagree": 0}, "mean_difference": 0.13, "mean_absolute_difference_as_percent_of_the_mean_size": 22.8, "mean_absolute_difference_in_changes_between_members_as_percent_of_their_mean_size": 14.3}}}, {"quantity": "the largest rise on the whole way from the reactants to the products, any desorption included, in eV", "methods_and_checks": ["Plane-wave PAW DFT on slabs in VASP 6.6.1, with no zero-point terms. A learned potential proposed the structures, r²SCAN+rVV10 converged them, and any other method is a single point on those. This sort of step missed our check against measurements. Against 4 measured apparent activation energies, of silanes with silica's OH and of water with Al–CH₃, with zero-point terms added, r²SCAN+rVV10 was off by 0.27 eV on average (31% of their mean size), and too low in 2. On the same structures the error was 0.26 eV (30%) in HSE06-D3(BJ), 0.28 eV (33%) in rev-vdW-DF2, 0.48 eV (56%) in RPBE. Of 5 differences over 0.3 eV between those cases, r²SCAN+rVV10 had the right sign in 3, and was off by 0.45 eV (55%) on average. One reference was measured in supercritical CO₂, and one is our slope through two measured rates. No barrier of a metal precursor, or on a nitride, was checked. As a rough test of energies, one molecule's ligand exchanges in r²SCAN+rVV10 released this share of a whole cycle's measured heat, which includes the film's condensation: 72% for Al₂O₃. These checks, and any counts of repeated searches, are from calculations in our DFT code, another code. On our DFT code's structures for 81 cases, VASP's barriers and energies differed from that code's by a mean 0.016 eV in r²SCAN+rVV10 (1.4% of their mean size), by 0.009 eV or less in HSE06-D3(BJ) and RPBE (under 1%), and by 0.031 eV in rev-vdW-DF2 (3%). In the 38 quickest of 64 cases that were repeated whole, r²SCAN+rVV10's values differed by a median 0.013 eV (1%). But three of those searches ended with another path or site, and had values up to fourfold, or 1.5 eV, apart. RPBE has no dispersion term, so can put a state that dispersion binds, as it does a large adsorbed molecule, far too high. The methods' agreement is therefore also counted without it. A value “on a cluster” is a hybrid's on the slab, corrected to the named method on a cluster that is cut from it, and so isn't independent of that hybrid's."], "members": [{"member": "H₂O", "r²SCAN+rVV10": 1.56, "CCSD(T) on a cluster": 1.5, "HSE06-D3(BJ)": 1.51, "rev-vdW-DF2": 1.47, "RPBE": 0.82, "ωB97M-V on a cluster": 1.51}, {"member": "NH₃", "note": "Its own record lists a doubt.", "r²SCAN+rVV10": 0.85, "HSE06-D3(BJ)": 0.86, "rev-vdW-DF2": 0.82, "RPBE": 0.98, "ωB97M-V on a cluster": 0.94}], "agreement": {"margin": 0.03, "all methods but CCSD(T) on a cluster and RPBE and ωB97M-V on a cluster": {"on_each_member's_sign": {"agree": 2, "disagree": 0}, "on_each_pair's_order": {"agree": 1, "disagree": 0}}, "all methods": {"on_each_member's_sign": {"agree": 2, "disagree": 0}, "on_each_pair's_order": {"agree": 0, "disagree": 1}}, "HSE06-D3(BJ) against r²SCAN+rVV10": {"on_each_member's_sign": {"agree": 2, "disagree": 0}, "on_each_pair's_order": {"agree": 1, "disagree": 0}, "mean_difference": -0.02, "mean_absolute_difference_as_percent_of_the_mean_size": 2.5, "mean_absolute_difference_in_changes_between_members_as_percent_of_their_mean_size": 8.5}, "rev-vdW-DF2 against r²SCAN+rVV10": {"on_each_member's_sign": {"agree": 2, "disagree": 0}, "on_each_pair's_order": {"agree": 1, "disagree": 0}, "mean_difference": -0.06, "mean_absolute_difference_as_percent_of_the_mean_size": 5.0, "mean_absolute_difference_in_changes_between_members_as_percent_of_their_mean_size": 8.5}, "RPBE against r²SCAN+rVV10": {"on_each_member's_sign": {"agree": 2, "disagree": 0}, "on_each_pair's_order": {"agree": 0, "disagree": 1}, "mean_difference": -0.305, "mean_absolute_difference_as_percent_of_the_mean_size": 36.1, "mean_absolute_difference_in_changes_between_members_as_percent_of_their_mean_size": 122.5}, "ωB97M-V on a cluster against r²SCAN+rVV10": {"on_each_member's_sign": {"agree": 2, "disagree": 0}, "on_each_pair's_order": {"agree": 1, "disagree": 0}, "mean_difference": 0.02, "mean_absolute_difference_as_percent_of_the_mean_size": 5.8, "mean_absolute_difference_in_changes_between_members_as_percent_of_their_mean_size": 19.7}}}, {"quantity": "the saddle's energy from the gas, in eV", "methods_and_checks": ["Plane-wave PAW DFT on slabs in VASP 6.6.1, with no zero-point terms. A learned potential proposed the structures, r²SCAN+rVV10 converged them, and any other method is a single point on those. This sort of step missed our check against measurements. Against 4 measured apparent activation energies, of silanes with silica's OH and of water with Al–CH₃, with zero-point terms added, r²SCAN+rVV10 was off by 0.27 eV on average (31% of their mean size), and too low in 2. On the same structures the error was 0.26 eV (30%) in HSE06-D3(BJ), 0.28 eV (33%) in rev-vdW-DF2, 0.48 eV (56%) in RPBE. Of 5 differences over 0.3 eV between those cases, r²SCAN+rVV10 had the right sign in 3, and was off by 0.45 eV (55%) on average. One reference was measured in supercritical CO₂, and one is our slope through two measured rates. No barrier of a metal precursor, or on a nitride, was checked. As a rough test of energies, one molecule's ligand exchanges in r²SCAN+rVV10 released this share of a whole cycle's measured heat, which includes the film's condensation: 72% for Al₂O₃. These checks, and any counts of repeated searches, are from calculations in our DFT code, another code. On our DFT code's structures for 81 cases, VASP's barriers and energies differed from that code's by a mean 0.016 eV in r²SCAN+rVV10 (1.4% of their mean size), by 0.009 eV or less in HSE06-D3(BJ) and RPBE (under 1%), and by 0.031 eV in rev-vdW-DF2 (3%). In the 38 quickest of 64 cases that were repeated whole, r²SCAN+rVV10's values differed by a median 0.013 eV (1%). But three of those searches ended with another path or site, and had values up to fourfold, or 1.5 eV, apart. RPBE has no dispersion term, so can put a state that dispersion binds, as it does a large adsorbed molecule, far too high. The methods' agreement is therefore also counted without it. A value “on a cluster” is a hybrid's on the slab, corrected to the named method on a cluster that is cut from it, and so isn't independent of that hybrid's."], "members": [{"member": "H₂O", "r²SCAN+rVV10": -0.75, "CCSD(T) on a cluster": -0.49, "HSE06-D3(BJ)": -0.65, "rev-vdW-DF2": -0.66, "RPBE": -0.36, "ωB97M-V on a cluster": -0.51}, {"member": "NH₃", "note": "Its own record lists a doubt.", "r²SCAN+rVV10": -0.22, "HSE06-D3(BJ)": -0.2, "rev-vdW-DF2": -0.15, "RPBE": 0.22, "ωB97M-V on a cluster": -0.08}], "agreement": {"margin": 0.03, "all methods but CCSD(T) on a cluster and RPBE and ωB97M-V on a cluster": {"on_each_member's_sign": {"agree": 2, "disagree": 0}, "on_each_pair's_order": {"agree": 1, "disagree": 0}}, "all methods": {"on_each_member's_sign": {"agree": 1, "disagree": 1}, "on_each_pair's_order": {"agree": 1, "disagree": 0}}, "HSE06-D3(BJ) against r²SCAN+rVV10": {"on_each_member's_sign": {"agree": 2, "disagree": 0}, "on_each_pair's_order": {"agree": 1, "disagree": 0}, "mean_difference": 0.06, "mean_absolute_difference_as_percent_of_the_mean_size": 12.4, "mean_absolute_difference_in_changes_between_members_as_percent_of_their_mean_size": 15.1}, "rev-vdW-DF2 against r²SCAN+rVV10": {"on_each_member's_sign": {"agree": 2, "disagree": 0}, "on_each_pair's_order": {"agree": 1, "disagree": 0}, "mean_difference": 0.08, "mean_absolute_difference_as_percent_of_the_mean_size": 16.5, "mean_absolute_difference_in_changes_between_members_as_percent_of_their_mean_size": 3.8}, "RPBE against r²SCAN+rVV10": {"on_each_member's_sign": {"agree": 1, "disagree": 1}, "on_each_pair's_order": {"agree": 1, "disagree": 0}, "mean_difference": 0.415, "mean_absolute_difference_as_percent_of_the_mean_size": 85.6, "mean_absolute_difference_in_changes_between_members_as_percent_of_their_mean_size": 9.4}, "ωB97M-V on a cluster against r²SCAN+rVV10": {"on_each_member's_sign": {"agree": 2, "disagree": 0}, "on_each_pair's_order": {"agree": 1, "disagree": 0}, "mean_difference": 0.19, "mean_absolute_difference_as_percent_of_the_mean_size": 39.2, "mean_absolute_difference_in_changes_between_members_as_percent_of_their_mean_size": 18.9}}}, {"quantity": "the adsorption energy, in eV", "methods_and_checks": ["Plane-wave PAW DFT on slabs in VASP 6.6.1, with no zero-point terms. A learned potential proposed the structures, r²SCAN+rVV10 converged them, and any other method is a single point on those. This sort of step missed our check against measurements. Against 4 measured apparent activation energies, of silanes with silica's OH and of water with Al–CH₃, with zero-point terms added, r²SCAN+rVV10 was off by 0.27 eV on average (31% of their mean size), and too low in 2. On the same structures the error was 0.26 eV (30%) in HSE06-D3(BJ), 0.28 eV (33%) in rev-vdW-DF2, 0.48 eV (56%) in RPBE. Of 5 differences over 0.3 eV between those cases, r²SCAN+rVV10 had the right sign in 3, and was off by 0.45 eV (55%) on average. One reference was measured in supercritical CO₂, and one is our slope through two measured rates. No barrier of a metal precursor, or on a nitride, was checked. As a rough test of energies, one molecule's ligand exchanges in r²SCAN+rVV10 released this share of a whole cycle's measured heat, which includes the film's condensation: 72% for Al₂O₃. These checks, and any counts of repeated searches, are from calculations in our DFT code, another code. On our DFT code's structures for 81 cases, VASP's barriers and energies differed from that code's by a mean 0.016 eV in r²SCAN+rVV10 (1.4% of their mean size), by 0.009 eV or less in HSE06-D3(BJ) and RPBE (under 1%), and by 0.031 eV in rev-vdW-DF2 (3%). In the 38 quickest of 64 cases that were repeated whole, r²SCAN+rVV10's values differed by a median 0.013 eV (1%). But three of those searches ended with another path or site, and had values up to fourfold, or 1.5 eV, apart. RPBE has no dispersion term, so can put a state that dispersion binds, as it does a large adsorbed molecule, far too high. The methods' agreement is therefore also counted without it. A value “on a cluster” is a hybrid's on the slab, corrected to the named method on a cluster that is cut from it, and so isn't independent of that hybrid's."], "members": [{"member": "H₂O", "note": "In its adsorbed state a bond of the surface's own has already changed.", "r²SCAN+rVV10": -1.04, "CCSD(T) on a cluster": -0.95, "HSE06-D3(BJ)": -0.97, "rev-vdW-DF2": -0.92, "RPBE": -0.69, "ωB97M-V on a cluster": -0.97}, {"member": "NH₃", "note": "Its own record lists a doubt. In its adsorbed state a bond of the surface's own has already changed.", "r²SCAN+rVV10": -1.07, "HSE06-D3(BJ)": -1.06, "rev-vdW-DF2": -0.98, "RPBE": -0.76, "ωB97M-V on a cluster": -1.02}], "agreement": {"margin": 0.03, "all methods but CCSD(T) on a cluster and RPBE and ωB97M-V on a cluster": {"on_each_member's_sign": {"agree": 2, "disagree": 0}, "on_each_pair's_order": {"agree": 0, "disagree": 0, "too_close_to_tell": 1}}, "all methods": {"on_each_member's_sign": {"agree": 2, "disagree": 0}, "on_each_pair's_order": {"agree": 0, "disagree": 0, "too_close_to_tell": 1}}, "HSE06-D3(BJ) against r²SCAN+rVV10": {"on_each_member's_sign": {"agree": 2, "disagree": 0}, "on_each_pair's_order": {"agree": 0, "disagree": 0, "too_close_to_tell": 1}, "mean_difference": 0.04, "mean_absolute_difference_as_percent_of_the_mean_size": 3.8, "mean_absolute_difference_in_changes_between_members_as_percent_of_their_mean_size": 200.0}, "rev-vdW-DF2 against r²SCAN+rVV10": {"on_each_member's_sign": {"agree": 2, "disagree": 0}, "on_each_pair's_order": {"agree": 0, "disagree": 0, "too_close_to_tell": 1}, "mean_difference": 0.105, "mean_absolute_difference_as_percent_of_the_mean_size": 10.0, "mean_absolute_difference_in_changes_between_members_as_percent_of_their_mean_size": 100.0}, "RPBE against r²SCAN+rVV10": {"on_each_member's_sign": {"agree": 2, "disagree": 0}, "on_each_pair's_order": {"agree": 0, "disagree": 0, "too_close_to_tell": 1}, "mean_difference": 0.33, "mean_absolute_difference_as_percent_of_the_mean_size": 31.3, "mean_absolute_difference_in_changes_between_members_as_percent_of_their_mean_size": 133.3}, "ωB97M-V on a cluster against r²SCAN+rVV10": {"on_each_member's_sign": {"agree": 2, "disagree": 0}, "on_each_pair's_order": {"agree": 0, "disagree": 0, "too_close_to_tell": 1}, "mean_difference": 0.06, "mean_absolute_difference_as_percent_of_the_mean_size": 5.7, "mean_absolute_difference_in_changes_between_members_as_percent_of_their_mean_size": 66.7}}}, {"quantity": "the reaction energy, in eV", "methods_and_checks": ["Plane-wave PAW DFT on slabs in VASP 6.6.1, with no zero-point terms. A learned potential proposed the structures, r²SCAN+rVV10 converged them, and any other method is a single point on those. This sort of step missed our check against measurements. Against 4 measured apparent activation energies, of silanes with silica's OH and of water with Al–CH₃, with zero-point terms added, r²SCAN+rVV10 was off by 0.27 eV on average (31% of their mean size), and too low in 2. On the same structures the error was 0.26 eV (30%) in HSE06-D3(BJ), 0.28 eV (33%) in rev-vdW-DF2, 0.48 eV (56%) in RPBE. Of 5 differences over 0.3 eV between those cases, r²SCAN+rVV10 had the right sign in 3, and was off by 0.45 eV (55%) on average. One reference was measured in supercritical CO₂, and one is our slope through two measured rates. No barrier of a metal precursor, or on a nitride, was checked. As a rough test of energies, one molecule's ligand exchanges in r²SCAN+rVV10 released this share of a whole cycle's measured heat, which includes the film's condensation: 72% for Al₂O₃. These checks, and any counts of repeated searches, are from calculations in our DFT code, another code. On our DFT code's structures for 81 cases, VASP's barriers and energies differed from that code's by a mean 0.016 eV in r²SCAN+rVV10 (1.4% of their mean size), by 0.009 eV or less in HSE06-D3(BJ) and RPBE (under 1%), and by 0.031 eV in rev-vdW-DF2 (3%). In the 38 quickest of 64 cases that were repeated whole, r²SCAN+rVV10's values differed by a median 0.013 eV (1%). But three of those searches ended with another path or site, and had values up to fourfold, or 1.5 eV, apart. RPBE has no dispersion term, so can put a state that dispersion binds, as it does a large adsorbed molecule, far too high. The methods' agreement is therefore also counted without it. A value “on a cluster” is a hybrid's on the slab, corrected to the named method on a cluster that is cut from it, and so isn't independent of that hybrid's."], "members": [{"member": "H₂O", "r²SCAN+rVV10": 0.15, "HSE06-D3(BJ)": 0.18, "rev-vdW-DF2": 0.16, "RPBE": -0.2}, {"member": "NH₃", "note": "Its own record lists a doubt.", "r²SCAN+rVV10": 0.82, "HSE06-D3(BJ)": 0.79, "rev-vdW-DF2": 0.77, "RPBE": 0.46}], "agreement": {"margin": 0.03, "all methods but RPBE": {"on_each_member's_sign": {"agree": 2, "disagree": 0}, "on_each_pair's_order": {"agree": 1, "disagree": 0}}, "all methods": {"on_each_member's_sign": {"agree": 1, "disagree": 1}, "on_each_pair's_order": {"agree": 1, "disagree": 0}}, "HSE06-D3(BJ) against r²SCAN+rVV10": {"on_each_member's_sign": {"agree": 2, "disagree": 0}, "on_each_pair's_order": {"agree": 1, "disagree": 0}, "mean_difference": 0.0, "mean_absolute_difference_as_percent_of_the_mean_size": 6.2, "mean_absolute_difference_in_changes_between_members_as_percent_of_their_mean_size": 9.0}, "rev-vdW-DF2 against r²SCAN+rVV10": {"on_each_member's_sign": {"agree": 2, "disagree": 0}, "on_each_pair's_order": {"agree": 1, "disagree": 0}, "mean_difference": -0.02, "mean_absolute_difference_as_percent_of_the_mean_size": 6.2, "mean_absolute_difference_in_changes_between_members_as_percent_of_their_mean_size": 9.0}, "RPBE against r²SCAN+rVV10": {"on_each_member's_sign": {"agree": 1, "disagree": 1}, "on_each_pair's_order": {"agree": 1, "disagree": 0}, "mean_difference": -0.355, "mean_absolute_difference_as_percent_of_the_mean_size": 73.2, "mean_absolute_difference_in_changes_between_members_as_percent_of_their_mean_size": 1.5}}}]}